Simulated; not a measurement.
{"formula": "Ge3SiO8", "space_group": "P3_221", "property": "point defect", "of": {"defect": "Cl on O's site", "site": ["O", "6c", 0.1943, 0.5485, 0.9233]}, "method": {"name": "HSE06 supercell at one k-point, with the atoms relaxed from where r²SCAN left them after a search in PBEsol, and corrected for its size, with r²SCAN's changes of energy in a larger supercell of 144 atoms", "program": "VASP 6.6.1, with our DFT code for the band gap and the permittivities, and pydefect 0.10.1 for the correction", "known_error": "Twenty donors' levels were 0.13 eV from measured ones on average, but the eight deeper than 0.1 eV were 0.3 off and the worst 1.2; those tests had no larger supercell and no relaxation in the hybrid."}, "notes": ["Only the nearest neighbours are listed, so longer bonds may be left out. An element's sites are numbered in the order in which the structure lists them.", "The remaining notes are on the crystal's structure and ground state.", "The gap in r²SCAN is typically 20 to 30% too narrow, by our tests."], "caution": "Some of these results are doubtful; see the notes after them.", "values": {"host_band_gap_eV": 5.94, "stable_charges": [1, -1], "transition_levels": [{"charges": "+1/-1", "above_valence_band_eV": 4.4, "below_conduction_band_eV": 1.54}]}, "structure": {"cell": {"a": 9.944, "c": 5.6}, "sites": [["Ge", "3a", 0.2703, 0, "2/3"], ["Ge", "6c", 0.2274, 0.73, 0.0142], ["Si", "3a", 0.7774, 0, "2/3"], ["O", "6c", 0.0523, 0.7101, 0.109], ["O", "6c", 0.0579, 0.1987, 0.0944], ["O", "6c", 0.1476, 0.4494, 0.4339], ["O", "6c", 0.1943, 0.5485, 0.9233]], "relaxed_in": "r²SCAN", "starting_structure": "an ordered model of a disordered alloy, made by putting other elements into a structure from the Materials Project or the Crystallography Open Database and relaxing it with the learned potential PET-OMat"}, "ground_state": {"method": "r²SCAN", "program": "our DFT code", "energy_above_hull_meV_per_atom": 51, "magnetic_order": "none"}, "notes_on_the_results": {"notes": ["Charges from +1 to −1 were calculated, in a supercell of 72 atoms whose images lie 9.9 Å apart. There, at one mean-value k-point, away from Γ, VASP relaxed 36 defect structures with PBEsol, and then, with r²SCAN, the best at each charge that the defect held. A relaxation stops, often at its first step in the second functional, once it is predicted to gain under 4 meV more in the first or 8 meV in the second, and that gain is counted. One that runs out of steps may have up to 50 meV left. The size correction (after Kumagai and Oba) uses a static permittivity of 5.5 to 5.7 by axis. Each of three sites of O had its own search through the charges. The numbers here are for the site O4, on which the defect costs least in r²SCAN, to within 0.05 eV, at a charge of −1. Of the four sites that O has, only three were calculated.", "VASP then relaxed the perfect cell and three of the defect's structures in HSE06, on the same lattice. The perfect cell's atoms moved by up to 0.02 Å, which gained 0.06 eV, and the defect's structures were given the same moves beforehand. The valence-band top is the perfect cell's highest level, moved by r²SCAN's step from its k-point to the true top. The gap of 5.94 eV is HSE06's by our DFT code on r²SCAN's structure, plus the 0.09 eV by which relaxing widened it at the cell's k-point.", "With r²SCAN, VASP also relaxed the states that are stable or nearly so in a larger supercell, of 144 atoms whose images lie 11.4 Å apart, and corrected them likewise. That changed their energies by +0.09 eV at +1, +0.01 eV at 0 and +0.03 eV at −1. HSE06 wasn't run in that cell, and its energies at those charges are given the same changes.", "As the Fermi level rises through the gap, the defect's charge goes from +1 to −1. (+1/−1) lies 4.40 eV above the valence-band top and 1.54 eV below the conduction-band bottom. It takes more than one electron at once (negative U), and there the charge 0 lies 0.12 eV higher.", "Counting from the valence-band top, the study from r²SCAN's energies, in HSE06's gap of 5.85 eV on r²SCAN's structure, has (+1/−1) at 4.33 eV.", "At a charge of +1, it has 1 Ge at 2.10 Å, where O had 2 Ge at 1.74 Å (of which 1 Ge is now 3.01 Å away), and lies 0.3 Å off the site, and one Ge atom has moved 1.3 Å away from the defect's site. At a charge of −1, it has 1 Ge at 2.07 Å, where O had 2 Ge at 1.74 Å (of which 1 Ge is now 3.31 Å away), and lies 0.4 Å off the site, and one Ge atom has moved 1.6 Å away from the defect's site.", "The defect's own relaxation in HSE06 gained 0.02 eV at +1, 0.01 eV at 0 and 0.02 eV at −1.", "The following capture's numbers are only for information, and aren't settled, since one of its two states isn't counted as stable. At a charge of −1 the defect can capture a hole from the valence-band top, which frees 4.28 eV. The atoms then move, by 7.2 amu^½ Å in mass-weighted distance, and give 1.98 eV to phonons, so the emission peaks at 2.30 eV. Of that relaxation, 0.23 eV is the correction for the cell's size, mostly for the ions' polarisation beyond it. The motion and its forces are only those within the cell. By the forces that set off that motion, the phonons' mean energy is 54 meV, and so the Huang–Rhys factor is 37. That makes the band 0.77 eV wide at half its height in the cold, and 0.87 eV at 300 K. The two states' parabolas cross 0.67 eV up, which is the classical barrier to capture without light. Any error in HSE06's gap passes into these energies. This capture is at the level (0/−1), 4.28 eV above the valence-band top and 1.67 eV below the conduction-band bottom. That isn't among the levels above, since the state at a charge of 0 misses being stable by 0.12 eV where it comes nearest. In that state, with one unpaired electron and 48% of the atoms' spin on one Ge, it has 1 Ge at 2.08 Å, where O had 2 Ge at 1.74 Å (of which 1 Ge is now 3.15 Å away), and lies 0.4 Å off the site, and one Ge atom has moved 1.3 Å away from the defect's site.", "The levels on the other sites are only for information, and are from r²SCAN's energies in the first supercell, counted from HSE06's valence-band top. On O2 it costs 0.26 eV more in mid-gap, and has (+1/0) at 4.37 eV; (0/−1) unsettled at 5.11 eV. On O1 it costs 0.51 eV more in mid-gap, and has (+1/−1) at 4.26 eV.", "HSE06 often makes so wide a gap too narrow, by a few tenths of an eV or, in the widest, by over 2 eV, so levels may lie further from one edge or both than is given, and one just inside the true gap may be missed."]}, "run_times": {"this_property": ["Our DFT code, r²SCAN single point (36 atoms, 36 k-points): 34 s on 4 vCPUs (Intel Xeon 6975P-C).", "Our DFT code, HSE06 single point with band energies (36 atoms, 16 k-points, bands at 2 k-points): 92 s on 16 vCPUs (AMD EPYC).", "Our DFT code, r²SCAN single point with band energies (36 atoms, 36 k-points, bands at 4 k-points): 26 s on 4 vCPUs (AMD EPYC).", "Our DFT code, r²SCAN DFPT Γ-point phonons, permittivity and Born charges with their ground state (36 atoms, 36 k-points, further k-points of its own for the field's response): 3.3 min on 16 vCPUs (AMD EPYC).", "pydefect, finite-size charge corrections, 43 runs: 2 to 3 s each on 4 vCPUs (AMD EPYC), summing to 1.9 min.", "Its runs, timed or not, include those on the perfect crystal, and the semilocal search for the defect's structures."]}}